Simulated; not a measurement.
{"formula": "DyNi(SO4)(OH)3", "space_group": "Pnma", "property": "electric field gradients and quadrupole couplings", "method": {"name": "r²SCAN+U (U = 2.4 eV on Ni)", "program": "our DFT code", "known_error": "In our tests on 74 crystals, none a known magnet or with a U, 83 quadrupole couplings lay typically 10% from the measured ones, but small ones can be far off, and in four salts with nearly degenerate d orbitals Fe's Mössbauer splittings were mostly 1.6 to 3 times too large."}, "notes": ["The gradients are for atoms at rest. Vzz is the tensor's principal value of largest size. A coupling is the size of eQVzz/h, for the isotope's tabulated quadrupole moment Q (Stone, IAEA, INDC(NDS)-0833, 2021). A site's number counts its element's sites in the structure's order.", "The gradient at Ni is less sure than the known error says. In our repeats of gradients over 0.3 × 10²¹ V/m² that passed our other checks, our DFT code's and VASP's sizes differed by over a quarter at 17 of 48 sites of Ni and 12 of 44 of Ir, against 4% of all others.", "The gradients are those of the magnetic state, whose order, uneven filling of the orbitals or slight distortion can give a site a gradient or an asymmetry that the structure's symmetry forbids. Where it makes a site's atoms differ, the largest is given. An NQR line leaves out the hyperfine field of that order, which would split it.", "Our tests had no ²H. Where water or a CH₃, NH₃ or NH₄ group turns, a measured coupling is an average, and can be far smaller.", "Any hyperfine field from the 4f moments of Dy is left out.", "The remaining notes are on the crystal's structure and ground state.", "Dy is calculated as trivalent, with its 4f electrons held in the core, so their moment and levels are left out. Its PAW file is pslibrary's, regenerated with an added f projector that was set by agreement with VASP.", "In our tests on oxides of divalent Mn or Ni, the gap in r²SCAN with a U was mostly too narrow, by up to 1.8 eV.", "r²SCAN+U can choose the wrong magnetic order, or give one to a crystal that really has none."], "caution": "The crystal's structure or ground state is in some doubt; see the notes after the results.", "values": {"sites": {"Dy": {"Vzz_1e21_V_per_m2": null}, "Ni": {"Vzz_1e21_V_per_m2": 5.36, "asymmetry": 0.6, "isotope": "61Ni", "quadrupole_coupling_size_MHz": 21.0, "highest_NQR_line_MHz": 11.1}, "H1": {"Vzz_1e21_V_per_m2": 3.71, "asymmetry": 0.02, "isotope": "2H", "quadrupole_coupling_size_MHz": 0.256, "highest_NQR_line_MHz": 0.193}, "H2": {"Vzz_1e21_V_per_m2": 3.9, "asymmetry": 0.03, "isotope": "2H", "quadrupole_coupling_size_MHz": 0.27, "highest_NQR_line_MHz": 0.204}, "S": {"Vzz_1e21_V_per_m2": -1.01, "asymmetry": 0.41, "isotope": "33S", "quadrupole_coupling_size_MHz": 1.69, "highest_NQR_line_MHz": 0.869}, "O1": {"Vzz_1e21_V_per_m2": 13.9, "asymmetry": 0.3, "Vzz_axis": "towards a neighbouring S", "isotope": "17O", "quadrupole_coupling_size_MHz": 8.63, "highest_NQR_line_MHz": 2.54}, "O2": {"Vzz_1e21_V_per_m2": 9.31, "asymmetry": 0.54, "Vzz_axis": "towards a neighbouring H", "isotope": "17O", "quadrupole_coupling_size_MHz": 5.76, "highest_NQR_line_MHz": 1.64}, "O3": {"Vzz_1e21_V_per_m2": 13.1, "asymmetry": 0.1, "Vzz_axis": "towards a neighbouring S", "isotope": "17O", "quadrupole_coupling_size_MHz": 8.13, "highest_NQR_line_MHz": 2.43}, "O4": {"Vzz_1e21_V_per_m2": 10.2, "asymmetry": 0.23, "Vzz_axis": "towards a neighbouring H", "isotope": "17O", "quadrupole_coupling_size_MHz": 6.34, "highest_NQR_line_MHz": 1.88}, "O5": {"Vzz_1e21_V_per_m2": 14.0, "asymmetry": 0.27, "Vzz_axis": "towards a neighbouring S", "isotope": "17O", "quadrupole_coupling_size_MHz": 8.68, "highest_NQR_line_MHz": 2.57}}}, "structure": {"cell": {"a": 6.951, "b": 7.236, "c": 10.291}, "sites": [["Dy", "4c", 0.2395, 0.25, 0.197], ["Ni", "4a", 0, 0, 0], ["H", "4c", 0.2301, 0.25, 0.9256], ["H", "8d", 0.0231, 0.0486, 0.7623], ["S", "4c", 0.1199, 0.25, 0.5544], ["O", "4c", 0.0511, 0.25, 0.4171], ["O", "4c", 0.127, 0.25, 0.9896], ["O", "4c", 0.4595, 0.25, 0.8527], ["O", "8d", 0.0466, 0.5667, 0.8079], ["O", "8d", 0.2368, 0.0816, 0.5762]], "relaxed_in": "r²SCAN+U (U = 2.4 eV on Ni)", "starting_structure": "a measured one from the Crystallography Open Database"}, "ground_state": {"method": "r²SCAN+U", "program": "our DFT code", "energy_above_hull_meV_per_atom": 0, "magnetic_order_without_4f_moments": "antiferromagnetic"}, "notes_on_the_results": {"notes": ["In 10²¹ V/m², Vzz comes out as −31.2 (asymmetry 0.06) at Dy. That isn't given as a value, since the 4f electrons are frozen as a round shell, which leaves out their own gradient.", "By Löwdin's projections, O1's p orbital along the axis of Vzz holds 1.44 electrons, and the two across it 1.79 each on average; O3's p orbital along the axis of Vzz holds 1.45 electrons, and the two across it 1.77 each on average; O5's p orbital along the axis of Vzz holds 1.45 electrons, and the two across it 1.80 each on average. These counts move charge from anions to cations, so they compare only between sites with like neighbours, and to about 0.03 electron. In our tests such counts followed large changes of a gradient, but not always those of about 10%.", "The remaining notes are on the crystal's structure and ground state.", "Learned potentials relaxed some other structures of this formula and put them higher, and DFT didn't calculate them, so one may still be lower."]}, "run_times": {"this_property": ["Our DFT code, r²SCAN+U single point with electric field gradients (52 atoms, 90 k-points, spin-polarised): 1.9 min on 16 vCPUs (AMD EPYC).", "Our DFT code, r²SCAN+U single point (52 atoms, 90 k-points, spin-polarised): 2.1 min on 16 vCPUs (AMD EPYC).", "Together these used 64 vCPU-minutes."]}}